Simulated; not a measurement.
{"formula": "Nb2MnSi2", "space_group": "C2/m", "property": "plasma frequency and Fermi velocity", "method": {"name": "r²SCAN", "program": "The DFT code and BoltzTraP2 26.3.1", "known_error": "In our tests on 28 metals, its plasma frequencies missed the measured ones by 13% in the median and were mostly too high, most of all in the magnets Fe and FeSn, at 1.7 and 2.6 times the measured."}, "notes": ["BoltzTraP2 interpolated the bands from 3989 irreducible k-points. The sums over the Fermi surface are at 300 K, without spin–orbit coupling. The plasma frequency is Drude's, unscreened. All electrons are taken to have one mean free path λ, which isn't calculated. Correlations that make electrons heavier are left out.", "These are the figures of the magnetic order that is given, and can change much with that order.", "The remaining notes are on the crystal's structure and ground state.", "r²SCAN can give a metal moments that are too large, or that the real one lacks, and can choose the wrong order."], "values": {"plasma_frequency_eV": 1.99, "rms_fermi_velocity_1e5_m_per_s": 2.58, "resistivity_times_mean_free_path_1e-16_ohm_m2": 34.4, "lowest_plasma_frequency_eV": 1.87, "highest_plasma_frequency_eV": 2.18, "resistivity_times_mean_free_path_along_best_axis_1e-16_ohm_m2": 29.7, "resistivity_times_mean_free_path_along_worst_axis_1e-16_ohm_m2": 38.2}, "structure": {"cell": {"a": 10.101, "b": 3.593, "c": 9.245, "beta": 118.72}, "sites": [["Nb", "4i", 0.0179, 0, 0.1837], ["Nb", "4i", 0.1892, 0, 0.6087], ["Mn", "4i", 0.2881, 0, 0.1339], ["Si", "4i", 0.3687, 0, 0.9354], ["Si", "4i", 0.4752, 0, 0.613]], "relaxed_in": "r²SCAN", "starting_structure": "a calculated one from the Alexandria database"}, "ground_state": {"method": "r²SCAN", "program": "dft", "energy_above_hull_meV_per_atom": 73, "magnetic_order": "antiferromagnetic"}, "notes_on_the_results": {"notes": ["The plasma frequency is 2.18 eV at 3° from [10−1], 1.89 along b and 1.87 at 3° from [101], with a root mean square of 1.99. On their own k-mesh, these sums have 0.33 states per eV and atom at the Fermi level.", "The resistivity times λ is 29.7 × 10⁻¹⁶ Ω m² along [10−1], 36.5 along b and 38.2 at 5° from [101], with a harmonic mean of 34.4."]}, "run_times": {"this_property": ["r²SCAN single point with band energies, 21 runs (20 atoms, 320 k-points, spin-polarised): from 35 s (bands at 88 k-points) to 3.4 min (bands at 214 k-points) on 16 vCPUs, summing to 37 min.", "BoltzTraP2, band interpolation and Boltzmann transport, 4 runs (20 atoms): from 5 s (16 bands, 88 irreducible k-points) to 11 s (18 bands, 1,513 irreducible k-points) on 4 vCPUs (AMD EPYC), summing to 27 s.", "BoltzTraP2, band interpolation and Boltzmann transport (20 atoms, 18 bands, 3,989 irreducible k-points): 44 s on 32 vCPUs (AMD EPYC).", "Together these used 10 vCPU-hours."]}}